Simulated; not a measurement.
{"formula": "C18H10S2", "space_group": "P2_1/c", "property": "spin–orbit splittings at the band edges", "method": {"name": "r²SCAN with spin–orbit coupling", "program": "dft", "known_error": "In our tests on 11 semiconductors with no atom heavier than tellurium, r²SCAN's split-off energies were typically 5% under the measured ones (in Carrier and Wei, arXiv:cond-mat/0403409), while its gaps are usually too narrow, and its spin splittings have had only one test against measurement (Sakano et al., arXiv:1205.3005)."}, "notes": ["The bands, and so the gap, were made self-consistent with spin–orbit coupling, with no atom moved.", "The crystal has an inversion, which with time reversal keeps every level twofold, so no band's spins are split.", "Coordinates of k are in the reciprocal axes of the conventional cell.", "The remaining notes are on the crystal's structure and ground state.", "In a crystal of molecules, the gap in r²SCAN+rVV10 was typically 35 to 45% narrower than by G₀W₀ in our tests."], "structure": {"cell": {"a": 9.395, "b": 5.844, "c": 13.087, "beta": 121.54}, "sites": [["C", "4e", 0.0319, 0.2028, 0.0694], ["C", "4e", 0.083, 0.5412, 0.4389], ["C", "4e", 0.1129, 0.1598, 0.0082], ["C", "4e", 0.1805, 0.5454, 0.3828], ["C", "4e", 0.184, 0.7114, 0.3072], ["C", "4e", 0.2816, 0.1509, 0.9105], ["C", "4e", 0.2887, 0.6829, 0.2632], ["C", "4e", 0.3885, 0.1791, 0.8677], ["C", "4e", 0.3919, 0.0097, 0.7947], ["H", "4e", 0.0566, 0.1428, 0.6221], ["H", "4e", 0.1051, 0.6386, 0.7834], ["H", "4e", 0.289, 0.6893, 0.7033], ["H", "4e", 0.4678, 0.1711, 0.3914], ["H", "4e", 0.4748, 0.0279, 0.761], ["S", "4e", 0.2571, 0.1598, 0.503]], "relaxed_in": "r²SCAN+rVV10", "starting_structure": "a measured one from the Crystallography Open Database"}, "values": {"r²SCAN_gap_without_the_coupling_eV": 2.38, "r²SCAN_gap_with_the_coupling_eV": 2.38, "valence_top_at": "zone-boundary point k = (0.5, 0, 0)", "conduction_bottom_at": "zone-boundary point k = (0.5, 0.5, −0.5)", "valence_spin_splitting_meV": 0, "valence_spin_splitting_coefficient_α_eV_Å": 0, "conduction_spin_splitting_meV": 0, "conduction_spin_splitting_coefficient_α_eV_Å": 0}, "ground_state": {"method": "r²SCAN+rVV10", "program": "dft", "energy_above_hull_meV_per_atom": 144, "magnetic_order": "none"}, "notes_on_the_results": {"notes": ["Without the coupling, neither edge is a threefold level that lies clear of the other bands, so no split-off energy is given."]}, "run_times": {"this_property": ["r²SCAN single point, 2 runs (60 atoms): 11 s (18 k-points) and 29 s (72 k-points) on 16 vCPUs (Intel Xeon).", "r²SCAN single point with band energies, 3 runs (60 atoms, 18 k-points): from 14 s (bands at 22 k-points) to 37 s (bands at 57 k-points) on 16 vCPUs (Intel Xeon), summing to 68 s.", "r²SCAN+SOC single point with band energies (60 atoms, 18 k-points, with a search for the band edges over many further k-points): 13 s on 16 vCPUs (AMD EPYC).", "Together these used 32 vCPU-minutes."]}}